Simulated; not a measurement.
{"formula": "Pt2Sc2O7", "space_group": "Fd-3m", "property": "core-level binding energy in X-ray photoemission", "of": {"line": "O 1s"}, "method": {"name": "HSE06 without the valence electrons' spin–orbit coupling, with a core electron taken out of one atom in a supercell of 88 atoms, and the valence electrons relaxed (ΔSCF)", "program": "dft", "known_error": "In our tests without moments, this calculation in HSE06 missed 25 measured lines of B to Ti by 0.45 eV on average, mostly on the low side."}, "notes": ["The hole leaves the supercell charged. The DFT code adds 0.31 eV for its periodic images, with the electrons' permittivity of 6.7 that it gives in r²SCAN.", "Counted from the valence band's top, an energy tells as much of that top as of the atom's charge, and a spectrum that is counted from the Fermi level would lie higher.", "The sites of O are numbered as the structure lists them, and a value without a site is the mean over its atoms.", "The energies are the calculation's own, with no measured line to set their scale. In the supercell, the DFT code's search for a lower state of the electrons was off. Satellites, vibrations and surfaces are left out.", "The remaining notes are on the crystal's structure and ground state.", "In our tests on compounds of Rh, Ir, Pd, Pt or Au with oxygen or a halogen, the gap in r²SCAN was typically 30 to 50% narrower than HSE06's, which may itself be too wide."], "structure": {"origin_choice": 2, "cell": {"a": 9.86}, "sites": [["Pt", "16c", 0, 0, 0], ["Sc", "16d", 0.5, 0.5, 0.5], ["O", "8b", 0.375, 0.375, 0.375], ["O", "48f", 0.3486, 0.125, 0.125]], "relaxed_in": "r²SCAN", "starting_structure": "a calculated one from the Materials Project"}, "values": {"binding_energy_from_the_valence_band_top_eV": 527.39, "binding_energy_from_the_valence_band_top_by_site_eV": {"O1": 526.77, "O2": 527.49}, "counted_from": "the valence band's top"}, "ground_state": {"method": "r²SCAN", "program": "dft", "energy_above_hull_meV_per_atom": 0, "magnetic_order": "none"}, "notes_on_the_results": {"notes": ["The same calculation in plain r²SCAN gives a mean of 528.96 eV. Part of that difference is the core's own, and alike in all of the element's crystals."]}, "run_times": {"this_property": ["HSE06 single point (22 atoms, 16 k-points): 14 s on 16 vCPUs (AMD EPYC).", "r²SCAN DFPT permittivity and Born charges with their ground state (22 atoms, 5×5×5 k-mesh, further k-points of its own for the field's response): 16 s on 16 vCPUs (AMD EPYC).", "pydefect, image-charge correction: 2 s on 4 vCPUs (AMD EPYC).", "HSE06 ΔSCF core-level binding energy from a ground state and a spin-polarised core-hole run, 2 runs (88 atoms, 4 k-points): 18 to 32 min each on 16 vCPUs (AMD EPYC).", "r²SCAN single point (22 atoms, 16 k-points): 8 s on 4 vCPUs (AMD EPYC).", "r²SCAN ΔSCF core-level binding energy from a ground state and a spin-polarised core-hole run, 2 runs (88 atoms, 4 k-points): 43 to 60 s each on 16 vCPUs (AMD EPYC).", "Together these used 14 vCPU-hours."]}}